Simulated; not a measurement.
{"material": "amorphous Nd₀.₆Sc₀.₄O₁.₂₉N₀.₁₄ on monolayer WSe₂", "family": "amorphous insulators on monolayer channels", "design": {"channel": "WSe2", "host": "Nd", "guest": "Sc", "share": 0.4, "nitrogen": 0.1}, "what": "one periodic stack of amorphous Nd₀.₆Sc₀.₄O₁.₂₉N₀.₁₄ and monolayer WSe₂, with two interfaces", "formula": "Nd30Sc20W12H8N8O67Se24", "method": "A stack is periodic, with one perfect trigonal prismatic sheet of 12 formula units between the two faces of a film of the insulator. The film was melted and quenched alone by the learned potential PET-MAD, with every mass set to 25 u, and four hydrogens on each face, which extra anions balance (two H₂O in an oxide). Restraints kept it within 21 Å, the anions apart, and each hydrogen on an anion near its face. That potential, with D3's dispersion, laid the sheet on the film and set the stack's height. Then r²SCAN+rVV10 relaxed its atoms for up to about eight steps at Γ, and r²SCAN at one other k-point lined up the sheet and the film's middle by the potentials at their atoms. The insulator's edges are medians over 6 cells of the glass alone, which PET-MAD quenched and r²SCAN relaxed. They are from PBE0 with 1/ε∞ of exact exchange, in one snapshot of PET-MAD's zero-point and 300 K vibrations. The sheet is cut from the 2H crystal, as r²SCAN+rVV10 relaxes that. Its edges are the free sheet's in HSE06, each moved as spin–orbit coupling moves r²SCAN's. The code is our DFT code, but for the crystal, the spin–orbit shifts and the glass's ε∞, which are VASP's.", "check_against_measurements": {"summary": "This method failed its check, against 20 barriers for holes by photoemission on MoS₂ and WS₂ of one or more layers. A change of insulator was 1.31 eV off (root mean square), where 0.5 was allowed and predicting no change gives 1.28. The values were 1.0 eV off, and the worst, one each of TiO₂ and ZnO, 2.5 eV. Three changes of channel on silica were 0.95 eV off, against 0.57. Six conduction edges by internal photoemission were from 0.4 eV too low to 1.4 eV too high. These figures are from before hydrogen was tethered to the anions in the melt. The channel's gap, which the barrier for electrons subtracts, is unchecked, as are the density, the permittivity and the bonds.", "properties": {}}, "known_limit": "Where our DFT code holds a lanthanide's 4f shell in the core, it uses pslibrary's PAW files with an added f projector. That projector was set by agreement with VASP, so a repeat in VASP isn't wholly independent.", "caveats": ["The barriers rest on the dipoles of the film's faces, which the potential and the assumed amount of hydrogen set, and the standard errors leave that out. The potential feels no long-range field, and nothing keeps a film unpolarised. So a stack's barriers are for the film's middle, between faces whose own can differ by 2 eV. An insulator that is grown on a sheet may meet it quite differently, and its screening of the sheet's gap isn't included.", "A stack has a gap if r²SCAN gives it over 0.3 eV at its one k-point. The others are averaged in, and the mean is unsound if they are the majority.", "The learned potential treated Nd as La. DFT has Nd with its 4f shell in the core, so the edges leave out any 4f levels.", "By our own rule, a cell is partly crystallised if its cations' strongest Bragg peak is over half a perfect crystal's. Glassy ones have 0.15 to 0.4 of it, and some lie between.", "The hybrid's gaps of these glasses can miss those of real films by about 2 eV either way. Silica's is 9.9 eV against a measured 8.9 (Afanas'ev and Stesmans, 2000).", "The quick quench leaves defects in some films, such as molecules of water, or silicon with under four anions."], "this_stack": {"electron_barrier_ev": 2.288, "hole_barrier_ev": 0.14, "r2scan_gap_at_one_k_point_ev": 0.813}, "mean_of_all_stacks": {"electron_barrier_ev": 2.595, "hole_barrier_ev": -0.166, "percent_with_a_gap": 86.667}, "partly_crystallised": false, "strongest_bragg_peak_of_the_cations": 0.274, "closest_pair_across_without_hydrogen": {"atoms": "Se–N", "angstrom": 3.06}, "hydrogens_on_no_anion": 0, "oxygens_with_two_or_more_hydrogens": 0, "quench_ps": 14.4, "structure_from_learned_potential": {"lattice_angstrom": [[11.424, 0.0, 0.0], [-5.712, 9.894, 0.0], [0.0, 0.0, 27.074]], "sites_fractional": [["W", 0.1702, 0.6806, 0.0654], ["Se", 0.8384, 0.3478, 0.0026], ["Se", 0.8345, 0.3454, 0.1259], ["W", 0.3343, 0.0113, 0.0628], ["Se", 0.0043, 0.6801, 0.0033], ["Se", 0.0028, 0.6796, 0.127], ["W", 0.1685, 0.1784, 0.0639], ["Se", 0.8381, 0.8472, 0.003], ["Se", 0.8359, 0.8457, 0.1257], ["W", 0.3363, 0.5129, 0.0637], ["Se", 0.0023, 0.1796, 0.0028], ["Se", 0.0038, 0.1793, 0.1266], ["W", 0.5038, 0.8464, 0.064], ["Se", 0.1674, 0.5131, 0.0042], ["Se", 0.1708, 0.5126, 0.126], ["W", 0.5036, 0.3498, 0.0617], ["Se", 0.1675, 0.0114, 0.0021], ["Se", 0.1712, 0.0137, 0.1257], ["W", 0.6712, 0.6793, 0.0638], ["Se", 0.3338, 0.3457, 0.0015], ["Se", 0.3365, 0.3462, 0.1238], ["W", 0.8371, 0.0133, 0.0647], ["Se", 0.5046, 0.6801, 0.0028], ["Se", 0.5039, 0.6784, 0.1247], ["W", 0.6716, 0.1803, 0.0631], ["Se", 0.3359, 0.844, 0.0026], ["Se", 0.3393, 0.8493, 0.1257], ["W", 0.8367, 0.5133, 0.0645], ["Se", 0.5035, 0.1793, 0.0014], ["Se", 0.5017, 0.1827, 0.1206], ["W", 0.0035, 0.8463, 0.0648], ["Se", 0.6732, 0.5154, 0.0014], ["Se", 0.6679, 0.5115, 0.1252], ["W", 0.002, 0.3452, 0.065], ["Se", 0.671, 0.0123, 0.0023], ["Se", 0.669, 0.0135, 0.1255], ["Nd", 0.4646, 0.46, 0.6828], ["Sc", 0.5282, 0.8254, 0.5032], ["N", 0.3343, 0.5374, 0.899], ["Nd", 0.07, 0.7609, 0.6926], ["O", 0.2508, 0.329, 0.8278], ["O", 0.6324, 0.5175, 0.3855], ["Nd", 0.3386, 0.2285, 0.7846], ["Nd", 0.2205, 0.7233, 0.5865], ["O", 0.7017, 0.0197, 0.2697], ["O", 0.7221, 0.9143, 0.5316], ["Sc", 0.3649, 0.5253, 0.5763], ["O", 0.9562, 0.8893, 0.6673], ["Nd", 0.9083, 0.8932, 0.578], ["O", 0.8579, 0.5233, 0.3011], ["O", 0.5944, 0.0117, 0.468], ["O", 0.4038, 0.758, 0.4398], ["Nd", 0.4639, 0.5928, 0.4041], ["O", 0.2243, 0.4534, 0.4194], ["N", 0.4792, 0.4364, 0.5859], ["O", 0.8471, 0.8152, 0.2521], ["O", 0.3557, 0.0376, 0.3725], ["O", 0.6409, 0.7643, 0.4474], ["Sc", 0.7903, 0.1906, 0.6996], ["O", 0.2521, 0.6688, 0.7301], ["O", 0.9284, 0.3875, 0.3823], ["O", 0.7496, 0.2367, 0.5525], ["O", 0.0732, 0.4285, 0.7845], ["O", 0.9004, 0.0902, 0.6064], ["Sc", 0.1646, 0.9768, 0.5006], ["Sc", 0.1458, 0.4875, 0.6958], ["O", 0.5914, 0.2776, 0.331], ["O", 0.8646, 0.0926, 0.7384], ["Sc", 0.6937, 0.983, 0.5986], ["O", 0.9126, 0.5763, 0.7403], ["O", 0.5976, 0.2699, 0.4712], ["Sc", 0.5688, 0.1192, 0.5229], ["Nd", 0.1726, 0.2442, 0.2719], ["Sc", 0.652, 0.24, 0.8203], ["O", 0.3011, 0.8811, 0.6512], ["O", 0.2441, 0.3821, 0.7142], ["Sc", 0.6711, 0.4775, 0.3177], ["O", 0.3123, 0.587, 0.6363], ["O", 0.9062, 0.9888, 0.8381], ["O", 0.7346, 0.5804, 0.668], ["O", 0.0512, 0.565, 0.6423], ["Sc", 0.3073, 0.2323, 0.5882], ["O", 0.6241, 0.6082, 0.2867], ["O", 0.9879, 0.7269, 0.5862], ["Sc", 0.1311, 0.4321, 0.353], ["Nd", 0.8206, 0.4977, 0.608], ["N", 0.5549, 0.4047, 0.7542], ["Sc", 0.971, 0.6806, 0.5136], ["Sc", 0.3381, 0.6972, 0.303], ["O", 0.2328, 0.6889, 0.8405], ["Sc", 0.9795, 0.5849, 0.3636], ["O", 0.4479, 0.1831, 0.5587], ["O", 0.4386, 0.4164, 0.4709], ["O", 0.468, 0.7305, 0.2406], ["Nd", 0.1885, 0.2878, 0.479], ["Nd", 0.8182, 0.7222, 0.4245], ["O", 0.9534, 0.6037, 0.4387], ["Nd", 0.3906, 0.1118, 0.2895], ["O", 0.188, 0.8064, 0.5063], ["Sc", 0.5312, 0.9307, 0.2341], ["Nd", 0.3148, 0.5564, 0.804], ["Nd", 0.6895, 0.5911, 0.8172], ["O", 0.5058, 0.9449, 0.5651], ["O", 0.9592, 0.2376, 0.4855], ["Sc", 0.4545, 0.5506, 0.2522], ["Nd", 0.4607, 0.7959, 0.6872], ["O", 0.7404, 0.1297, 0.8483], ["O", 0.5553, 0.6749, 0.7171], ["Nd", 0.9795, 0.3087, 0.5801], ["O", 0.7005, 0.3117, 0.6604], ["O", 0.9141, 0.7212, 0.8399], ["O", 0.1417, 0.0665, 0.5595], ["O", 0.9809, 0.3036, 0.6694], ["Nd", 0.3329, 0.8892, 0.8034], ["O", 0.8082, 0.7934, 0.7618], ["Nd", 0.0185, 0.7772, 0.2667], ["Nd", 0.4872, 0.9421, 0.3889], ["O", 0.9852, 0.7683, 0.3496], ["Nd", 0.7315, 0.875, 0.3166], ["Nd", 0.1881, 0.6286, 0.4571], ["O", 0.0193, 0.5162, 0.5275], ["O", 0.885, 0.935, 0.3848], ["N", 0.5569, 0.1328, 0.2253], ["O", 0.2776, 0.2231, 0.3386], ["O", 0.0092, 0.2602, 0.3109], ["O", 0.5137, 0.9111, 0.7617], ["O", 0.145, 0.9974, 0.2787], ["O", 0.733, 0.2632, 0.7548], ["Nd", 0.7912, 0.2337, 0.3182], ["Nd", 0.6936, 0.9045, 0.8001], ["O", 0.7636, 0.523, 0.5222], ["Nd", 0.4518, 0.2636, 0.4082], ["O", 0.4101, 0.341, 0.2388], ["N", 0.9595, 0.8488, 0.4906], ["Sc", 0.9809, 0.8895, 0.8001], ["Nd", 0.84, 0.3683, 0.469], ["Nd", 0.4754, 0.107, 0.6413], ["O", 0.5581, 0.6888, 0.8311], ["O", 0.1334, 0.8535, 0.7704], ["O", 0.2022, 0.3403, 0.5665], ["Nd", 0.1223, 0.0047, 0.3741], ["O", 0.3185, 0.1954, 0.6581], ["O", 0.6309, 0.0397, 0.6614], ["Sc", 0.7275, 0.4256, 0.7225], ["N", 0.2235, 0.1216, 0.4475], ["O", 0.5057, 0.7682, 0.3457], ["O", 0.72, 0.0596, 0.3736], ["O", 0.755, 0.4261, 0.8412], ["O", 0.6807, 0.8234, 0.632], ["Nd", 0.0139, 0.2103, 0.8115], ["Sc", 0.7531, 0.7589, 0.6893], ["O", 0.1071, 0.0908, 0.7648], ["N", 0.2947, 0.4882, 0.299], ["N", 0.1721, 0.6321, 0.3519], ["Nd", 0.8125, 0.02, 0.452], ["Sc", 0.5569, 0.3991, 0.5228], ["O", 0.3542, 0.6557, 0.5297], ["Nd", 0.9969, 0.5761, 0.8176], ["Nd", 0.0559, 0.1324, 0.6869], ["O", 0.4485, 0.1278, 0.8241], ["O", 0.3834, 0.8953, 0.2821], ["H", 0.4284, 0.3262, 0.2052], ["H", 0.6491, 0.1995, 0.2109], ["H", 0.7618, 0.7279, 0.251], ["H", 0.4942, 0.1357, 0.1989], ["H", 0.2748, 0.5543, 0.9221], ["H", 0.3253, 0.4469, 0.907], ["H", 0.4319, 0.6109, 0.9048], ["H", 0.7403, 0.1156, 0.8833]]}, "structure_after_r2scan": {"lattice_angstrom": [[11.424, 0.0, 0.0], [-5.712, 9.894, 0.0], [0.0, 0.0, 27.074]], "sites_fractional": [["W", 0.1372, 0.6927, 0.0491], ["Se", 0.8042, 0.3591, 0.9869], ["Se", 0.8039, 0.3593, 0.1107], ["W", 0.3036, 0.0258, 0.0487], ["Se", 0.9708, 0.6924, 0.987], ["Se", 0.9701, 0.6924, 0.1106], ["W", 0.1364, 0.1911, 0.0486], ["Se", 0.8044, 0.8592, 0.9866], ["Se", 0.8046, 0.8595, 0.1108], ["W", 0.3041, 0.5268, 0.0486], ["Se", 0.9703, 0.1924, 0.9869], ["Se", 0.9708, 0.1921, 0.1105], ["W", 0.4711, 0.8598, 0.0496], ["Se", 0.1364, 0.526, 0.9873], ["Se", 0.1375, 0.5259, 0.1107], ["W", 0.4713, 0.3605, 0.048], ["Se", 0.1369, 0.025, 0.9867], ["Se", 0.1374, 0.0257, 0.1106], ["W", 0.6387, 0.6934, 0.049], ["Se", 0.3028, 0.3581, 0.9874], ["Se", 0.3034, 0.3593, 0.1095], ["W", 0.8043, 0.0252, 0.0488], ["Se", 0.4728, 0.6951, 0.9881], ["Se", 0.4711, 0.6919, 0.1108], ["W", 0.638, 0.1929, 0.0488], ["Se", 0.3044, 0.8588, 0.9873], ["Se", 0.3037, 0.8596, 0.1109], ["W", 0.8038, 0.5255, 0.0487], ["Se", 0.471, 0.1925, 0.9867], ["Se", 0.4706, 0.195, 0.1092], ["W", 0.9706, 0.8592, 0.0487], ["Se", 0.6384, 0.5273, 0.9865], ["Se", 0.6371, 0.5256, 0.1105], ["W", 0.9703, 0.3591, 0.049], ["Se", 0.637, 0.0254, 0.9874], ["Se", 0.6388, 0.0263, 0.1108], ["Nd", 0.4714, 0.4571, 0.6855], ["Sc", 0.5438, 0.8326, 0.5082], ["N", 0.339, 0.55, 0.8917], ["Nd", 0.0802, 0.7522, 0.6922], ["O", 0.2538, 0.3249, 0.8276], ["O", 0.645, 0.528, 0.3887], ["Nd", 0.3437, 0.2235, 0.7839], ["Nd", 0.2266, 0.7026, 0.5904], ["O", 0.7171, 0.0386, 0.2765], ["O", 0.7356, 0.9101, 0.5365], ["Sc", 0.3855, 0.5278, 0.5767], ["O", 0.965, 0.8799, 0.6723], ["Nd", 0.9179, 0.887, 0.5838], ["O", 0.88, 0.5418, 0.3097], ["O", 0.6183, 0.0189, 0.4726], ["O", 0.4243, 0.7667, 0.4439], ["Nd", 0.483, 0.599, 0.4131], ["O", 0.2415, 0.4586, 0.4277], ["N", 0.4926, 0.4321, 0.5908], ["O", 0.8447, 0.8134, 0.2708], ["O", 0.3764, 0.0421, 0.3831], ["O", 0.6634, 0.772, 0.451], ["Sc", 0.7869, 0.1718, 0.7036], ["O", 0.2464, 0.6637, 0.7316], ["O", 0.9445, 0.3911, 0.3903], ["O", 0.7734, 0.2507, 0.5576], ["O", 0.0697, 0.4143, 0.781], ["O", 0.9113, 0.0847, 0.6106], ["Sc", 0.1786, 0.9768, 0.51], ["Sc", 0.124, 0.4654, 0.7076], ["O", 0.6114, 0.2773, 0.3317], ["O", 0.8617, 0.0704, 0.7412], ["Sc", 0.7065, 0.9751, 0.6041], ["O", 0.9241, 0.5548, 0.7357], ["O", 0.6189, 0.2756, 0.4753], ["Sc", 0.5919, 0.1277, 0.5271], ["Nd", 0.1952, 0.2479, 0.2852], ["Sc", 0.6509, 0.2246, 0.8226], ["O", 0.305, 0.8668, 0.6529], ["O", 0.2597, 0.3978, 0.7194], ["Sc", 0.6849, 0.4786, 0.3231], ["O", 0.3468, 0.6055, 0.6333], ["O", 0.9129, 0.9818, 0.8416], ["O", 0.7361, 0.5663, 0.6718], ["O", 0.0522, 0.5284, 0.6394], ["Sc", 0.3199, 0.2304, 0.5942], ["O", 0.6279, 0.5741, 0.2773], ["O", 0.9989, 0.7174, 0.5952], ["Sc", 0.145, 0.4333, 0.3626], ["Nd", 0.8278, 0.4867, 0.6134], ["N", 0.5583, 0.3997, 0.7569], ["Sc", 0.9855, 0.6786, 0.5215], ["Sc", 0.3532, 0.6972, 0.3133], ["O", 0.2254, 0.6735, 0.8406], ["Sc", 0.9967, 0.5886, 0.3732], ["O", 0.4614, 0.18, 0.5629], ["O", 0.4566, 0.4231, 0.4761], ["O", 0.4655, 0.7306, 0.2441], ["Nd", 0.2032, 0.2951, 0.4857], ["Nd", 0.8396, 0.7306, 0.4311], ["O", 0.966, 0.6039, 0.4466], ["Nd", 0.403, 0.1036, 0.3007], ["O", 0.2011, 0.8058, 0.5137], ["Sc", 0.5415, 0.9316, 0.2458], ["Nd", 0.3215, 0.5486, 0.7998], ["Nd", 0.6939, 0.5811, 0.8165], ["O", 0.5263, 0.9533, 0.5685], ["O", 0.975, 0.2377, 0.4907], ["Sc", 0.4571, 0.5508, 0.2551], ["Nd", 0.4597, 0.7852, 0.6914], ["O", 0.7403, 0.1108, 0.8476], ["O", 0.5618, 0.6705, 0.7203], ["Nd", 0.9977, 0.3119, 0.588], ["O", 0.6987, 0.2928, 0.6631], ["O", 0.9213, 0.7103, 0.8407], ["O", 0.1507, 0.0592, 0.5697], ["O", 0.9812, 0.2817, 0.6758], ["Nd", 0.3273, 0.8741, 0.803], ["O", 0.8094, 0.78, 0.7659], ["Nd", 0.0183, 0.7812, 0.2828], ["Nd", 0.5079, 0.9459, 0.3949], ["O", 0.0113, 0.7793, 0.364], ["Nd", 0.7552, 0.9038, 0.3304], ["Nd", 0.2079, 0.637, 0.4633], ["O", 0.0443, 0.5176, 0.5311], ["O", 0.9116, 0.9465, 0.3933], ["N", 0.5075, 0.0898, 0.2177], ["O", 0.3104, 0.2305, 0.3477], ["O", 0.0242, 0.2589, 0.3202], ["O", 0.509, 0.8845, 0.7689], ["O", 0.1664, 0.0077, 0.2888], ["O", 0.7292, 0.2457, 0.7574], ["Nd", 0.8126, 0.2412, 0.3288], ["Nd", 0.6978, 0.8903, 0.8021], ["O", 0.7801, 0.5179, 0.5305], ["Nd", 0.4667, 0.2684, 0.4165], ["O", 0.3728, 0.3505, 0.2257], ["N", 0.9725, 0.847, 0.4983], ["Sc", 0.9852, 0.8799, 0.8024], ["Nd", 0.8624, 0.3724, 0.4777], ["Nd", 0.4792, 0.0921, 0.6412], ["O", 0.5639, 0.6736, 0.8345], ["O", 0.1334, 0.8437, 0.7688], ["O", 0.216, 0.3416, 0.5711], ["Nd", 0.1459, 0.0143, 0.3846], ["O", 0.3338, 0.1946, 0.6642], ["O", 0.6274, 0.0182, 0.6664], ["Sc", 0.7266, 0.4092, 0.7242], ["N", 0.2418, 0.1276, 0.4571], ["O", 0.5318, 0.7698, 0.3509], ["O", 0.7419, 0.0667, 0.3811], ["O", 0.7612, 0.4148, 0.8409], ["O", 0.7016, 0.8161, 0.6334], ["Nd", 0.0218, 0.1974, 0.8099], ["Sc", 0.7584, 0.7465, 0.6925], ["O", 0.1124, 0.0855, 0.7661], ["N", 0.3099, 0.4911, 0.308], ["N", 0.1897, 0.6344, 0.3617], ["Nd", 0.83, 0.0216, 0.4606], ["Sc", 0.5726, 0.3978, 0.5284], ["O", 0.3653, 0.655, 0.5303], ["Nd", 0.9981, 0.5658, 0.815], ["Nd", 0.0494, 0.1119, 0.6888], ["O", 0.4434, 0.1136, 0.8226], ["O", 0.4154, 0.905, 0.3006], ["H", 0.4118, 0.3288, 0.1984], ["H", 0.5937, 0.1752, 0.2073], ["H", 0.7604, 0.7224, 0.2662], ["H", 0.4397, 0.0803, 0.1916], ["H", 0.2902, 0.5985, 0.9027], ["H", 0.3069, 0.4573, 0.9057], ["H", 0.4416, 0.6091, 0.8886], ["H", 0.7566, 0.1011, 0.8819]]}, "definitions": "The barrier for holes is the channel's valence edge less the insulator's, and that for electrons is the insulator's conduction edge less the channel's. By our own rule, the glass's valence edge passes over one filled level for every 20 anions, which in oxides usually puts it 0.2 to 0.7 eV under the highest, and with nitrogen can put it further. Its conduction edge passes over up to as many empty levels that are spread over fewer than ten atoms.", "run_times": ["r²SCAN and HSE06 on the channel in our DFT code, 2 runs (3 to 12 atoms): 24 to 45 s each on 16 vCPUs (AMD EPYC, Intel Xeon).", "melt, quench and vibrations of the glass with PET-MAD, 6 runs (97 atoms): 1,267 to 1,972 s each on 4 vCPUs (AMD EPYC, Intel Xeon).", "r²SCAN relaxation of the glass in our DFT code, 6 runs (97 atoms): 132 to 431 s each on 16 vCPUs (AMD EPYC, Intel Xeon).", "levels of the glass in our DFT code, once with HSE06 and twice with dielectric-dependent PBE0, 6 runs (97 atoms): 214 to 606 s each on 16 vCPUs (AMD EPYC, Intel Xeon).", "melt and quench of the film with PET-MAD, 16 runs (133 atoms): 885 to 2,456 s each on 4 vCPUs (AMD EPYC, Intel Xeon).", "relaxation of the sheet on the film with PET-MAD and D3, 16 runs (169 atoms): 259 to 741 s each on 4 vCPUs (AMD EPYC, Intel Xeon).", "r²SCAN+rVV10 relaxation of the stack in our DFT code, 15 runs (169 atoms): 97 to 375 s each on 16 vCPUs (AMD EPYC, Intel Xeon).", "r²SCAN+rVV10 relaxation of the stack in our DFT code, with no result as it stopped with an error, 2 runs: 35 to 36 s each on 16 vCPUs (AMD EPYC)."]}